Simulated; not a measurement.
{"formula": "GdCoH6", "space_group": "R-3m", "property": "band gap and magnetic moments under pressure", "method": {"name": "r²SCAN, from cells of slightly less and more volume with the shape and atoms relaxed, at 0 K", "program": "dft", "known_error": "In our tests of r²SCAN on nine mostly stiff crystals without moments, the gap's dE/d ln V was on average 1.0 eV from the measured one and its dE/dP 7 meV per GPa, though a soft crystal's error per GPa can be many times that, and those tests say nothing of a magnet's slopes."}, "notes": ["The remaining notes are on the crystal's structure and ground state.", "The gap in r²SCAN is typically 20 to 30% too narrow, by our tests.", "r²SCAN can choose the wrong magnetic order, or give one to a crystal that really has none."], "caution": "Some of these results are doubtful; see the notes after them.", "values": {"gap_slope_with_pressure_meV_per_GPa": -13.7, "gap_slope_with_log_volume_eV": 1.15, "least_direct_gap_slope_with_log_volume_eV": null, "log_moment_slope_with_log_volume": 0.01, "hydrostatic_bulk_modulus_GPa": 83.9}, "structure": {"cell": {"a": 4.337, "c": 11.093}, "sites": [["Gd", "3a", 0, 0, 0], ["Co", "3b", 0, 0, 0.5], ["H", "18h", 0.1661, 0.8339, 0.2415]], "relaxed_in": "r²SCAN", "starting_structure": "a guess, made by putting other elements into another crystal's structure, and relaxing or resizing it with learned potentials"}, "ground_state": {"method": "r²SCAN", "program": "dft", "energy_above_hull_meV_per_atom": 0, "band_gap_eV": 2.02, "magnetic_order": "antiferromagnetic"}, "notes_on_the_results": {"notes": ["With 2% less and more volume (steps of 0.02 in ln V), and the shape and atoms relaxed, in the same magnetic order, the pressure changes by +1.74 and −1.61 GPa, which is a bulk modulus of 83.9 GPa. Each 1% of volume changes a by 0.29% and c by 0.42%.", "The r²SCAN gap changes by −22 meV when squeezed and by +24 meV when stretched, so dE/d ln V is 1.15 eV and dE/dP is −13.7 meV per GPa.", "The least direct gap changes by +4 meV when squeezed and by −16 meV when stretched. Those make no single slope. The squeezed side alone gives a dE/d ln V of −0.18 eV and the stretched side −0.82, and neither counts as a result.", "The integral of the spin density's size, which is 0.89 μB per atom, changes by −0.03% when squeezed and by +0.03% when stretched, so d ln m/d ln V is 0.01."]}, "run_times": {"this_property": ["r²SCAN relaxation in a fixed cell, 7 runs (16 atoms, 375 k-points, spin-polarised): from 16 s to 63 s (both of those: 1 step) on 16 vCPUs (Intel Xeon), summing to 4.3 min.", "r²SCAN single point with band energies, 3 runs (16 atoms, 375 k-points, spin-polarised): from 17 s (bands at 79 k-points) to 30 s (bands at 64 k-points) on 16 vCPUs (Intel Xeon), summing to 64 s.", "Together these used 86 vCPU-minutes."]}}